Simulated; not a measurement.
{"formula": "BaAsF5", "space_group": "Pbcm", "property": "relaxed structure and formation energy", "method": {"name": "r²SCAN", "program": "dft", "known_error": "On oxides and halides in our tests, it missed measured formation enthalpies by 0.07 eV per atom and volumes by 1% on average. Its competing phases and elements may have used any of our builds. Put on one zero, their energies agreed within 0.13 meV per atom in nine of ten, but about one magnetic run in fifty ended in another state."}, "notes": ["A learned potential took the relaxation's first steps, and DFT finished it. No distortion of lower symmetry was looked for, except any that an order of spins or orbitals brings, so the crystal may be unstable against one.", "The hull is built from a list of measured and predicted phases of these elements, in the same method. Most of those were relaxed by a learned potential and then loosely by DFT, which in a few left the potential's cell as it was.", "A label such as F1 counts that element's sites, in the structure's order.", "The formation energy is relative to bcc Ba, black As (not its usual form) and F₂ molecules.", "The gap of a halide in r²SCAN is typically 25 to 35% too narrow, by our tests."], "values": {"formation_energy_eV_per_atom": -3.091, "energy_above_hull_meV_per_atom": 0, "cohesive_energy_eV_per_atom": 4.42, "band_gap_eV": 5.77, "gap_is_direct": false, "least_direct_gap_eV": 5.79, "density_g_per_cm3": 4.3, "volume_Å3_per_atom": 16.94, "magnetic_order": "none", "dimensions_of_bonding": 3, "is_polar": false, "nearest_neighbours_Å": {"As–F": 1.8, "Ba–F": 2.66}, "neighbours": {"Ba": "10 F at 2.66 to 2.82 Å", "As": "5 F (1 at 1.80, 2 at 1.97 and 2 at 1.98 Å)", "F1": "1 As at 1.80 Å and 2 Ba at 2.82 Å", "F2": "1 As at 1.98 Å and 2 Ba at 2.66 and 2.80 Å", "F3": "1 As at 1.97 Å and 2 Ba at 2.68 and 2.81 Å"}, "lowest_mixture_of_other_formulas": [{"formula": "AsF3", "space_group": "Pna2_1", "share_of_atoms": 0.571, "formation_energy_eV_per_atom": -2.271, "structure_is_from": "the Materials Project"}, {"formula": "BaF2", "space_group": "Fm-3m", "share_of_atoms": 0.429, "formation_energy_eV_per_atom": -4.183, "structure_is_from": "the Materials Project"}], "energy_above_that_mixture_meV_per_atom": -1}, "structure": {"cell": {"a": 4.672, "b": 9.219, "c": 11.017}, "sites": [["Ba", "4c", -0.016, 0.25, 0], ["As", "4d", 0.3785, 0.5636, 0.25], ["F", "4d", 0.1123, 0.7053, 0.25], ["F", "8e", 0.1223, 0.011, 0.6214], ["F", "8e", 0.4678, 0.1877, 0.12]], "relaxed_in": "r²SCAN", "before_relaxation": {"source": "a guess, made by putting other elements into another crystal's structure, and relaxing or resizing it with learned potentials", "space_group": "Pbcm", "cell": {"a": 4.685, "b": 9.24, "c": 11.101}, "sites": [["Ba", "4c", 0.0011, 0.25, 0], ["As", "4d", 0.365, 0.5693, 0.25], ["F", "4d", 0.092, 0.7082, 0.25], ["F", "8e", 0.1114, 0.0086, 0.6222], ["F", "8e", 0.4873, 0.1955, 0.1202]]}}, "notes_on_the_results": {"notes": ["Through its 10 F, Ba shares faces with 2 As, edges with 4 Ba, and corners with 2 Ba and 4 As. Through its 5 F, As shares faces with 2 Ba, and corners with 4 Ba.", "Another structure of this formula, one built by analogy with a form of BaYF₅, in space group P-1, lies 3 meV per atom below the crystal, which counts as a tie, and its volume is about 6% smaller.", "No moments survive from a start with parallel spins.", "The band gap is indirect, from the zone-boundary point k = (0.5, 0, 0) to Γ. The least direct gap lies at the zone-boundary point k = (0.5, 0, 0). Here k is in the reciprocal axes of the conventional cell."]}, "run_times": {"relaxation_and_ground_state": ["The learned potential PET-MAD, first guess at the structure, which DFT may not use (28 atoms): 16 s on 4 vCPUs (Intel Xeon).", "r²SCAN single point (28 atoms, 24 k-points, spin-polarised): 24 s on 4 vCPUs (AMD EPYC).", "r²SCAN single point (28 atoms, 84 k-points): 24 s on 16 vCPUs (AMD EPYC).", "r²SCAN relaxation (28 atoms, 24 k-points, 7 steps): 14 s on 16 vCPUs (AMD EPYC).", "r²SCAN single point with band energies, 2 runs (28 atoms, 24 k-points): 15 s (bands at 15 k-points) and 16 s (bands at 55 k-points) on 16 vCPUs (AMD EPYC).", "Together these used 21 vCPU-minutes."]}}